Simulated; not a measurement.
{"formula": "PbS", "space_group": "Fm-3m", "property": "an insulator's quasiparticle gap, as photoemission measures it", "method": {"name": "a repeat of G₀W₀, starting from the crystal as relaxed in r²SCAN+rVV10", "program": "VASP 6.6.1", "settings": {"start": "r²SCAN"}, "as_run": ["G₀W₀ was repeated only on a coarser k-mesh and with the smaller bases, with no estimate of the repeat's own error. The corrections for finer meshes and for the largest basis are our DFT code's in both results, and are unchecked."], "by_quantity": ["band gap, least direct gap: G₀W₀ from r²SCAN"], "the_first_calculation_in_general": "One step of many-body perturbation theory corrects a starting functional's band edges for screened exchange and correlation. Excitons, phonons and spin–orbit coupling, which usually lower absorption edges, are left out. Started from r²SCAN it averaged 0.1 eV above 24 simple solids' measured gaps, and started from HSE06 0.3, scattering by 0.2. From r²SCAN, shallow filled d levels left gaps too narrow, by 1.4 eV in CuCl and 0.5 in ZnO, probably partly because our basis is incomplete. Our DFT code calculates the quasiparticle levels. Our own scripts extrapolate them in plane waves and k-points, interpolate the corrections onto the crystal's denser bands, and for heavy atoms may estimate spin–orbit coupling from its effect in r²SCAN."}, "notes": ["VASP repeated G₀W₀ from r²SCAN on the ground state's structure, with its own PAW files, on 128 k-points. VASP also repeated the runs that extrapolate the basis, up to a cutoff of 400 eV in the screening, on a coarse mesh. The corrections for finer meshes and higher cutoffs are our DFT code's."], "caution": "Some of these results are doubtful; see the notes after them.", "values": {"band_gap_by_G₀W₀_from_r²SCAN_in_eV": 1.0, "least_direct_gap_by_G₀W₀_from_r²SCAN_in_eV": 1.0, "excess_of_the_least_direct_gap_over_the_band_gap_by_G₀W₀_from_r²SCAN_in_eV": 0}, "structure": {"cell": {"a": 5.941}, "sites": [["Pb", "4a", 0, 0, 0], ["S", "4b", 0.5, 0.5, 0.5]], "relaxed_in": "r²SCAN+rVV10", "starting_structure": "a measured one from the Crystallography Open Database"}, "notes_on_the_results": {"notes": ["Band gap by G₀W₀: 1.00 eV with VASP's runs in place of those of our DFT code, against 0.92 from our DFT code alone.", "G₀W₀ was repeated only on a coarser k-mesh and with the smaller bases, with no estimate of the repeat's own error. The corrections for finer meshes and for the largest basis are our DFT code's in both results, and are unchecked."]}, "run_times": {"this_calculation": ["VASP, G₀W₀@r²SCAN quasiparticle energies with their ground state, 4 runs (2 atoms): from 34 s (2×2×2 k-mesh, 128 bands, 100 eV screening cutoff) to 4.0 min (128 k-points, 128 bands, 100 eV screening cutoff) on 16 vCPUs (AMD EPYC), summing to 8.0 min."]}}